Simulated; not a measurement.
{"formula": "K3Sm2TbTe6", "space_group": "C2/m", "property": "refractive index and optical absorption", "method": {"name": "r²SCAN+rVV10 by independent particles, moved to HSE06's gap, without excitons, local fields, phonons or spin–orbit coupling", "program": "our DFT code", "known_error": "We have no test with 4f electrons held in the core, and in our tests on 54 other crystals with direct gaps over 1.2 eV, it missed the refractive index measured below the gap by 3% on average."}, "notes": ["If p, d or f levels of Te form a band edge, spin–orbit coupling mixes them, which can brighten a weak or forbidden transition, though not one that parity forbids, and can shrink the spread between polarisations. The 4f electrons of Sm and Tb are held in the core, so every transition from or to them is missing, and the real crystal can absorb light below these onsets.", "The onsets share the error of HSE06's gap. In our tests on six semiconductors with 4f electrons in the core, HSE06's gap was narrower than the measured one, mostly an edge of absorption, by 0.35 eV on average and by up to 0.6.", "Coordinates of k are in the reciprocal axes of the conventional cell.", "The remaining notes are on the crystal's structure and ground state.", "Sm and Tb are calculated as trivalent, with their 4f electrons held in the core, so those moments and levels are left out. Their PAW files are pslibrary's, regenerated with an added f projector that was set by agreement with VASP.", "Sm's empty 4f level may really lie below the conduction band, and narrow the gap.", "The gap in r²SCAN+rVV10 is typically 20 to 30% too narrow, by our tests.", "With spin–orbit coupling a gap in r²SCAN+rVV10 is usually too narrow, so it needn't be nearer the real one than the gap without.", "The ground state's values with spin–orbit coupling are our DFT code's without it, plus the changes that VASP finds in r²SCAN, since our DFT code can't add it with our PAW files that hold 4f electrons in the core."], "caution": "Some of these results are doubtful; see the notes after them.", "values": {"refractive_index_at_long_wavelengths": 2.51, "electronic_permittivity": 6.29, "refractive_index_at_589_nm": 2.83, "refractive_index_at_589_nm_by_polarisation": {"perpendicular to the ab plane": 2.6, "along b": 2.93, "along a": 2.93}, "birefringence_at_long_wavelengths": 0.182, "birefringence_at_589_nm": 0.336, "abbe_number": null, "onset_of_direct_absorption_at_1_per_μm_eV": 2.76, "onset_above_band_gap_eV": 0.89, "onset_of_direct_absorption_at_10_per_μm_eV": 2.86, "direct_absorption_at_589_nm_per_μm": 0, "efficiency_of_an_ideal_solar_cell_0.5_μm_thick_by_direct_absorption_percent": 4.9}, "structure": {"cell": {"a": 7.811, "b": 13.53, "c": 8.514, "beta": 107.81}, "sites": [["K", "2a", 0, 0, 0], ["K", "4g", 0, 0.3321, 0], ["Sm", "4h", 0, 0.1665, 0.5], ["Tb", "2d", 0, 0.5, 0.5], ["Te", "4i", 0.242, 0, 0.7149], ["Te", "8j", 0.2363, 0.3351, 0.7145]], "relaxed_in": "r²SCAN+rVV10", "starting_structure": "a calculated one from the Alexandria database"}, "ground_state": {"method": "r²SCAN+rVV10", "program": "our DFT code", "energy_above_hull_meV_per_atom": 0, "magnetic_order_without_4f_moments": "none"}, "notes_on_the_results": {"notes": ["Every transition is moved up by 0.40 eV, which makes the least direct gap 2.51 eV, as in HSE06. The band gap in HSE06 is 1.87 eV, and without phonons nothing is absorbed between the two.", "The transition across r²SCAN+rVV10's least direct gap, at a point near k = (0, 0.84, 0), is forbidden or nearly so: its Kane energy 2|p|²/m is under 0.01 eV. The first transition at that point whose mean Kane energy is 1 eV or more lies 0.44 eV higher.", "Some polarisation reaches 1 per μm at 2.75 eV, and at 2.87 eV all of them do, a spread of 0.11 eV. The first polarisation lies along a and the last perpendicular to the ab plane, 89° apart.", "Up to 10 eV, the mean ε₂, smoothed by 0.1 eV, has peaks of 12 at 3.1 eV and 9.4 at 5.3 eV.", "The mean index rises by 0.4239 from 656 to 486 nm, for an Abbe number of 4.3, which doesn't count, since the crystal absorbs at or near those wavelengths.", "Sunlight (AM1.5G) offers 17.7 mA/cm² above the band gap of 1.87 eV, of which a film 500 nm thick on a mirror, with no reflection at its front, absorbs 3.5 by direct transitions. With only the radiative loss of a perfect absorber with that gap, a film's efficiency would be 4.9%. With so indirect a gap a real film also absorbs with a phonon's help, as silicon does, and could be far more efficient.", "Spin–orbit coupling, which is left out, narrows the least direct gap by an estimated 0.13 eV, and may move the onsets by as much. A solar cell's efficiency could be far from this one.", "The remaining notes are on the crystal's structure and ground state.", "The ground state's band edges weren't searched for again with spin–orbit coupling, so its gap with that may be too wide."]}, "run_times": {"this_property": ["Our DFT code, HSE06 single point with band energies (12 atoms, 3×3×3 k-mesh, bands at 7 k-points): 3.4 min on 16 vCPUs (Intel Xeon).", "Our DFT code, r²SCAN+rVV10 single point with independent-particle optics (12 atoms, 36 k-points, 166 bands, k·p interpolation between the k-points): 3.3 min on 4 vCPUs (Intel Xeon).", "Our DFT code, r²SCAN+rVV10 single point with independent-particle optics (12 atoms, 36 k-points, 1 k-point for the optics, 40 empty bands): 68 s on 4 vCPUs (Intel Xeon).", "Together these used 72 vCPU-minutes."]}}